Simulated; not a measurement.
{"formula": "VB4O7", "space_group": "Cmcm", "property": "lattice thermal conductivity", "of": {"temperature_K": 600}, "method": {"name": "the phonons' Boltzmann equation with three-phonon, four-phonon and isotope scattering but none by spins, and wave-like tunnelling between branches, on forces from r²SCAN+U", "program": "The DFT code, phono3py 4.13 and FourPhonon 1.3, with our own scripts for the force constants", "known_error": "In our test of r²SCAN near 300 K on 44 crystals that are bonded in three dimensions, it lay typically 13% above single crystals' measured values and 50% above polycrystals', and one in ten was off by a factor of 2. None of those was a metal or a magnet, or held hydrogen."}, "notes": ["The conductivity is a mean over directions, for the perfect lattice as it is at 0 K, whether or not that survives to this temperature.", "The force constants were fitted to the forces in 30 randomly displaced supercells, with Born charges found by perturbation theory with PBEsol+U, on the crystal as relaxed in that, with a U of 2.4 eV on V.", "The strongest bonds set the cubic forces' share, which says little of a loosely held atom.", "The carriers' medians are weighted by the heat that each mode carries, and that of the free path needn't be the product of the other two. These medians follow whichever modes still carry the heat, so more scattering can raise them.", "Branches are counted from the lowest at each wavevector.", "The phonons' mesh has 294 wavevectors, and a listed mode's share of the heat is that of all its equivalent wavevectors together. The modes nearest Γ also stand for the longer waves that the mesh misses, so their shares, and those of the lowest frequencies, depend on the mesh.", "Tunnelling between branches is in the conductivity, and is left out of the shares of the heat and of the medians.", "The crystal is taken as perfectly ordered, and any mixing of its elements on one kind of site, as in a solid solution, would usually lower the conductivity, and greatly if their masses differ widely.", "An element's sites are numbered in the order in which the structure lists them.", "The heat capacity and the diffusivity too are the vibrations' alone.", "Wavevectors q are in the reciprocal axes of the conventional cell.", "The remaining notes are on the crystal's structure and ground state.", "In our tests on oxides, the gap in r²SCAN with a U missed measured ones by 0.5 eV on average, and was about as often too wide as too narrow.", "r²SCAN+U can choose the wrong magnetic order, or give one to a crystal that really has none."], "values": {"conductivity_W_per_m_K": 13, "conductivity_by_axis_W_per_m_K": {"a": 12, "b": 12, "c": 14}, "isotopically_pure_conductivity_W_per_m_K": 13, "conductivity_in_100_nm_grains_W_per_m_K": 9.1, "conductivity_by_axis_within_one_100_nm_grain_W_per_m_K": {"a": 8.9, "b": 8.0, "c": 10}, "frequency_below_which_heat_is_carried_in_100_nm_grains_cm-1": {"50%": 150, "90%": 580}, "percent_of_heat_by_the_lowest_three_branches_in_100_nm_grains": 61, "lattice_thermal_diffusivity_mm2_per_s": 3.0, "isochoric_heat_capacity_MJ_per_m3_K": 4.28, "heat_carriers": {"median_free_path_nm": 35, "median_speed_km_per_s": 5.4, "median_lifetime_ps": 5.6, "percent_of_heat_capacity_that_carries_half_the_heat": 0.67}, "frequency_below_which_heat_is_carried_cm-1": {"50%": 123, "90%": 455}, "percent_of_heat_by_frequency_cm-1": {"0 to 100": 37, "100 to 200": 38, "200 to 300": 9, "300 to 400": 5, "400 to 500": 2, "500 to 600": 3, "600 to 700": 2, "over 700": 4}, "percent_of_heat_by_branch": {"1": 28, "2": 25, "3": 20, "4": 1, "5": 1, "6": 1, "7 to 72": 23}, "modes_that_carry_the_most_heat": [{"branch": 3, "at": "q = (1/3, 0, 0)", "equivalent_wavevectors": 2, "frequency_cm-1": 110, "speed_km_per_s": 10, "lifetime_ps": 11, "percent_of_heat": 3.5}, {"branch": 2, "at": "q = (0, 1/7, 0)", "equivalent_wavevectors": 2, "frequency_cm-1": 47, "speed_km_per_s": 6.2, "lifetime_ps": 50, "percent_of_heat": 3.5}, {"branch": 1, "at": "q = (0, 0, 1/7)", "equivalent_wavevectors": 2, "frequency_cm-1": 57, "speed_km_per_s": 6.1, "lifetime_ps": 31, "percent_of_heat": 2.9}, {"branch": 3, "at": "q = (0, 1/7, 0)", "equivalent_wavevectors": 2, "frequency_cm-1": 66, "speed_km_per_s": 8.7, "lifetime_ps": 19, "percent_of_heat": 2.7}, {"branch": 1, "at": "q = (1/3, 1/7, 0)", "equivalent_wavevectors": 4, "frequency_cm-1": 67, "speed_km_per_s": 5.3, "lifetime_ps": 21, "percent_of_heat": 2.6}, {"branch": 3, "at": "q = (1/3, 1/7, 0)", "equivalent_wavevectors": 4, "frequency_cm-1": 124, "speed_km_per_s": 9.4, "lifetime_ps": 6.7, "percent_of_heat": 2.6}, {"branch": 2, "at": "q = (1/3, 1/7, 1/7)", "equivalent_wavevectors": 8, "frequency_cm-1": 92, "speed_km_per_s": 5.6, "lifetime_ps": 10, "percent_of_heat": 2.5}, {"branch": 1, "at": "q = (1/3, 1/7, 1/7)", "equivalent_wavevectors": 8, "frequency_cm-1": 87, "speed_km_per_s": 5.5, "lifetime_ps": 10.0, "percent_of_heat": 2.3}], "heat_capacity_weighted_anharmonic_linewidth_percent_of_frequency": 1.7, "cubic_forces_at_classical_thermal_displacements_percent_of_harmonic": 14, "four_phonon_percent_of_heat_carrying_phonons_scattering": 5, "tunnelling_percent_of_conductivity": 10}, "structure": {"cell": {"a": 10.969, "b": 6.434, "c": 5.266}, "sites": [["V", "4c", 0, 0.2393, 0.25], ["B", "8e", 0.2056, 0, 0], ["B", "8g", 0.1174, 0.6906, 0.25], ["O", "4c", 0, 0.5801, 0.25], ["O", "8g", 0.2193, 0.5249, 0.25], ["O", "16h", 0.131, 0.1824, 0.5269]], "relaxed_in": "r²SCAN+U (U = 1 eV on V)", "starting_structure": "a calculated one from the Alexandria database"}, "ground_state": {"method": "r²SCAN+U", "program": "dft", "energy_above_hull_meV_per_atom": 45, "magnetic_order": "antiferromagnetic"}, "notes_on_the_results": {"notes": ["The forces are those of the antiferromagnetic state that was calculated, at 0 K. Its spins then have less symmetry than the crystal, so the fit averages the force constants over their domains, and misses the harmonic forces by 0.4%. Heat that the spins carry is left out, and so is their scattering of phonons. That scattering would lower the lattice's part, above all where the spins are disordered. In our test at 300 K, MnF₂, MnO and MnTe, and NiO and Fe₂O₃ with a U, came out at 0.7 to 1.4 times their measured conductivities, but Cr₂O₃ at 3.4 times.", "The conductivity would be 6% higher without four-phonon scattering, and 1% lower in the relaxation-time approximation.", "Our own correction for the longest sound waves, which phono3py's mesh samples poorly, gives 15% of the conductivity.", "The grains' walls are taken to scatter every phonon. The conductivity in grains includes 1.2 W/(m K) of tunnelling, which was calculated again with the walls' scattering added to the modes' widths. The values by axis within one grain include tunnelling.", "Tunnelling isn't calculated again for the mean values without four-phonon scattering and with one isotope of each element, but is held at 1.2 W/(m K).", "By the fitted force constants, the lowest optical mode at Γ is 167 cm⁻¹, with 53% of its kinetic energy on O (38% on O3 and 13% on O2) and 41% on V; and the lowest mode of the waves that double the cell, at the zone-boundary point q = (1, 0, 0), is 136 cm⁻¹, moving the atoms mostly along b, with 76% of its kinetic energy on O (51% on O3 and 24% on O2) and 24% on B (14% on B1). A mode can be low because its atoms are heavy, so these shares needn't show which atom is held most loosely.", "A separate calculation of its harmonic spectrum, by frozen waves, found no imaginary mode at its own wavevectors."]}, "run_times": {"this_property": ["Drawing of randomly displaced supercells: 4 s on 4 vCPUs (AMD EPYC).", "r²SCAN+U single point, 34 runs (spin-polarised): from 15 s (144 atoms, 2 k-points) to 4.3 min (240 atoms, 4 k-points) on 16 vCPUs, summing to 33 min.", "PBEsol+U single point, 2 runs (48 atoms, spin-polarised): 13 s (32 k-points) and 16 s (108 k-points) on 16 vCPUs.", "PBEsol+U relaxation (48 atoms, 32 k-points, spin-polarised, 6 steps): 34 s on 16 vCPUs (Intel Xeon).", "PBEsol+U single point with band energies, 2 runs (48 atoms, 108 k-points, spin-polarised): 20 s (bands at 20 k-points) and 79 s (bands at 73 k-points) on 16 vCPUs.", "PBEsol+U DFPT permittivity and Born charges with their ground state (48 atoms, 48 k-points, further k-points of its own for the field's response, spin-polarised): 57 s on 16 vCPUs (AMD EPYC).", "phono3py and FourPhonon, phonon Boltzmann transport with three-phonon scattering and randomly sampled four-phonon processes, after a fit of force constants to given forces (24 atoms, 294 three-phonon q-points): 4.5 min on 16 vCPUs (AMD EPYC).", "Together these used 11 vCPU-hours."]}}